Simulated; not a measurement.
{"formula": "KCuHgCl5", "space_group": "C2/c", "property": "magnetic ground state among collinear orders", "method": {"name": "r²SCAN+U+rVV10 (U = 3 eV on Cu)", "program": "dft", "known_error": "It can choose the wrong order, or give one to a crystal that really has none, and on three antiferromagnets of divalent Cu in our tests, r²SCAN with a U made the strongest coupling 1.3 to 1.9 times the measured one. Its competing phases and elements may have used any of our builds. Put on one zero, their energies agreed within 0.13 meV per atom in nine of ten, but about one magnetic run in fifty ended in another state."}, "notes": ["The moments are spins alone, and a site's is that within a sphere whose radius is about 0.4 of its atom's shortest bond.", "A label such as Cl2 counts that element's sites, in the structure's order.", "The values with spin–orbit coupling rest on a further run, with no atom moved and the spins started along c. All the others leave it out.", "In our tests on five chlorides and bromides, the gap in r²SCAN with a U was up to 1.5 eV too narrow."], "caution": "Some of these results are doubtful; see the notes after them.", "structure": {"cell": {"a": 8.148, "b": 12.247, "c": 9.123, "beta": 112.37}, "sites": [["K", "4e", 0, 0.3435, 0.25], ["Cu", "4e", 0, 0.6753, 0.25], ["Hg", "4a", 0, 0, 0], ["Cl", "4e", 0, 0.0865, 0.25], ["Cl", "8f", 0.0931, 0.2121, 0.6031], ["Cl", "8f", 0.1562, 0.4408, 0.9439]], "relaxed_in": "r²SCAN+U+rVV10 (U = 3 eV on Cu)", "starting_structure": "a calculated one from the Alexandria database"}, "values": {"magnetic_order": "antiferromagnetic", "kind_of_order_is_decided_in_this_method": true, "net_moment_μB_per_formula_unit": 0.0, "site_moments_μB": {"Cu": [0.6, -0.6], "Cl2": [0.06, -0.06], "Cl3": [0.07, -0.07]}, "with_spin_orbit": {"sizes_of_spin_moments_μB": {"Cu": 0.59}}, "without_it_on_the_same_k_points": {"sizes_of_spin_moments_μB": {"Cu": 0.6}}, "list_of_orders": [{"order": "the ground state's order (spins opposed in all of the Cu–Cu pairs at 5.16 Å, all at 6.26 Å and none at 7.35 Å)", "energy_meV_per_magnetic_atom": -2.1}, {"order": "spins opposed in none of the Cu–Cu pairs at 5.16 Å, half at 6.26 Å and half at 7.35 Å", "energy_meV_per_magnetic_atom": -2.0}, {"order": "spins opposed in half of the Cu–Cu pairs at 5.16 Å, none at 6.26 Å and half at 7.35 Å", "energy_meV_per_magnetic_atom": -1.9}, {"order": "spins opposed in none of the Cu–Cu pairs at 5.16 Å, all at 6.26 Å and all at 7.35 Å", "energy_meV_per_magnetic_atom": -1.6}, {"order": "parallel spins", "energy_meV_per_magnetic_atom": 0}]}, "ground_state": {"method": "r²SCAN+U+rVV10", "program": "dft", "energy_above_hull_meV_per_atom": 70}, "notes_on_the_results": {"notes": ["By their coarse meshes of k-points, the list's energies can be several meV off.", "Spins are opposed in all of the Cu–Cu pairs at 5.16 Å and in all at 6.26 Å. The spins form alternating (001) layers, 4.2 Å apart.", "This is the lowest state found from 11 collinear starts. The list's distances and energies, per Cu, are from rougher runs with fewer k-points, on the structure relaxed from parallel spins. With the full k-points, and relaxed only where that promised a gain, this state lies 2.1 meV per Cu below parallel spins. Relaxing this order promised next to no gain, so its structure is the one to which the parallel start relaxed. The list leaves out further states, from −1.4 up.", "The electrons with a U may settle in several states, and this is the lowest that a search found in this cell."]}}